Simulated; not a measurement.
{"formula": "Ca2Zn4SnGe3", "space_group": "P-4m2", "property": "Bader charges", "method": {"name": "r²SCAN, with Bader's analysis of the density", "program": "our DFT code", "known_error": "In our tests on over 100 crystals, our DFT code's and VASP's mean charges of an element differed by 0.01 e in the median, and by about 0.3 e at most, in perchlorates, where our DFT code's match a calculation with all the electrons."}, "notes": ["Sites are numbered by element in the order of the structure's list, and are given only where an element's atoms differ by 0.05 e or more.", "A Bader charge is not an oxidation state: in a salt it's usually smaller, and in an alloy it also counts how the atoms share the space.", "Our own script averages the atoms' charges, and gives any maximum of the density on a bond between two like atoms of a non-metal or metalloid to those atoms.", "Electrons between the atoms, as in an electride, count as an atom's unless the density has a maximum there.", "The values leave out spin–orbit coupling.", "The remaining notes are on the crystal's structure and ground state.", "r²SCAN puts grey tin, the reference for Sn, about 0.1 eV per atom too far below white tin, the metal (against the real difference in Mehl et al., arXiv:2010.07168). So a metal's formation energy can be about 0.1 eV too high for each Sn atom, as our fit to measured intermetallics also finds, with a wide scatter. That changes its energy above the hull only where elemental Sn is a competing phase."], "structure": {"cell": {"a": 4.324, "c": 10.772}, "sites": [["Ca", "2g", 0, 0.5, 0.238], ["Zn", "1a", 0, 0, 0], ["Zn", "1b", 0.5, 0.5, 0], ["Zn", "2g", 0, 0.5, 0.6454], ["Sn", "1c", 0.5, 0.5, 0.5], ["Ge", "1d", 0, 0, 0.5], ["Ge", "2g", 0, 0.5, 0.8683]], "relaxed_in": "r²SCAN", "starting_structure": "a calculated one from the Alexandria database"}, "values": {"mean_charges_e": {"Ca": 1.43, "Zn": 0.02, "Sn": -0.3, "Ge": -0.88}, "charges_of_unlike_sites_e": {"Zn1": 0.16, "Zn2": 0.15, "Zn3": -0.11, "Ge1": -0.58, "Ge2": -1.03}, "mean_basin_volumes_Å3": {"Ca": 14.9, "Zn": 17.2, "Sn": 26.4, "Ge": 25.4}}, "ground_state": {"method": "r²SCAN", "program": "our DFT code", "energy_above_hull_meV_per_atom": 38, "magnetic_order": "none"}, "run_times": {"this_property": ["Our DFT code, r²SCAN single point with Bader charges (10 atoms, 432 k-points): 34 s on 4 vCPUs (AMD EPYC)."]}}